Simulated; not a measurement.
{"fragment": "H2O", "formula": "H2O", "face": "Rh(211)", "about": "Part of a network of reactions for the thermal atomic layer deposition of Rh on itself. The slab was cut from the crystal at rev-vdW-DF2's lattice (a = 3.811 Å), and is 8.4 Å thick, with its lowest 50% of atoms held. It has (111) terraces three atoms wide, between (100) steps. In rev-vdW-DF2's tests of this slab with Cl, CO and an adatom, a finer k-mesh than the energies' moved an energy of adsorption by up to 0.02 eV (1.3%), a wider cell (where the site was the same) by 0.006 eV (0.4%), and more held layers by 0.03 eV (1.7%), where the percentages are of those energies' mean size. The clean slab has no moment in rev-vdW-DF2, but r²SCAN+rVV10 has a magnetic state that is 2 meV an atom lower, which isn't used.", "method": "Plane-wave PAW DFT. rev-vdW-DF2 made the structures and vibrations, from starts that learned potentials proposed, and r²SCAN+rVV10, optB88-vdW and RPBE are single points on those structures. optB88-vdW is close kin to rev-vdW-DF2, so their agreement shows little, and RPBE has no dispersion, so it binds large fragments too weakly. A star marks what is adsorbed. Each fragment is alone in its cell on a clean face, where a film that grows is crowded and rough. Energies are electronic, with no zero-point energy unless they say so. The slab is Rh72, with its lowest 36 atoms held, in a cell of 1.07 nm² by 25 Å, with a dipole correction. Its k-mesh is 2×2 shifted for structures and 3×3 for energies, which are extrapolated from a Gaussian smearing of 0.2 eV. Each energy had a search for lower electronic states. rev-vdW-DF2's also tested for a magnet, and the other methods have spin only where it found one. Free molecules and solids were relaxed in rev-vdW-DF2 too, in cells and meshes of their own, and each method has one cutoff for them and the slab. Atoms count as bonded within 1.22 times the sum of their covalent radii plus 0.1 Å, and hollows of different stacking aren't told apart. Wavenumbers are with the slab held still, so by the reduced mass the stretch of a bond to one of its atoms is too low, by up to about half where that atom is much the lighter.", "search": "The learned potential PET-MAD relaxed 32 starts, which were made by docking it at random sites. It then tried 16 changes to the lowest. Another learned potential relaxed 96 more starts. DFT relaxed 5 of the proposed structures.", "known_errors": ["Against 9 binding energies of H, O and small molecules on Ru, Rh and Ir, derived from measurements, the mean absolute error was 0.33 eV (29% of the mean size) in rev-vdW-DF2, 0.49 (43%) in r²SCAN+rVV10, 0.33 (29%) in optB88-vdW and 0.29 (25%) in RPBE. In rev-vdW-DF2, all of them were too strong. RPBE's error is mostly that of NH₃ and two alkanes, which it binds too weakly or not at all. In rev-vdW-DF2, 7 differences between them of over 0.2 eV (0.61 on average) were 25% off, and 100% had the right sign. So rev-vdW-DF2 missed our pass mark (0.2 eV and 25%, with differences under 50% off and 85% right in sign). Trends between faces are barely tested. No measured case had a halogen, a precursor or a large ligand, or was on Mo or a compound.", "A random 75 early fragments were searched again, about three times as hard and from another seed. In rev-vdW-DF2 that found a state over 0.1 eV lower (3% of a mean formation energy) in 6 of them, by at most 0.8 eV. The larger ones among them had had about 50 to 65 starts on PET-MAD, where later ones have 112."], "adsorption_energy_eV": {"reaction": "H2O(g) → H2O*", "rev-vdW-DF2": -0.65, "r²SCAN+rVV10": -0.8, "optB88-vdW": -0.65, "RPBE": -0.23, "range": "0.57 eV, 98% of their mean size (0.15 eV without RPBE)", "signs": "agree"}, "desorption": {"about": "Whole, by detailed balance with an ideal gas, assuming that every collision sticks with no barrier, on 15 sites a nm². It may react sooner. The adsorbate's atoms vibrate harmonically on a rigid slab, with imaginary modes and those under 50 cm⁻¹ raised to that, which understates the entropy of what is loosely bound.", "°C": [200, 300, 400], "rev-vdW-DF2_zero_point_change_on_adsorbing_eV": 0.07, "free_energy_of_adsorption_at_10_Pa_eV": {"rev-vdW-DF2": [0.38, 0.58, 0.78], "r²SCAN+rVV10": [0.23, 0.43, 0.63], "optB88-vdW": [0.38, 0.58, 0.77], "RPBE": [0.8, 1.0, 1.2]}, "log10_rate_constant_per_s": {"rev-vdW-DF2": [8.3, 9.3, 10.0], "r²SCAN+rVV10": [6.8, 8.1, 8.9], "optB88-vdW": [8.3, 9.3, 10.0], "RPBE": [12.8, 13.0, 13.2], "range": [6.0, 4.9, 4.3], "range_without_RPBE": [1.5, 1.2, 1.1]}}, "in_rev-vdW-DF2": {"bonded": "O to 1 Rh", "bonds_to_the_slab_Å": {"O1–Rh(s)": [2.26]}, "own_bonds_Å": {"O1–H2": 0.98, "O1–H3": 0.98}, "bader_charge_e": 0.05, "bader_charges_e": {"O1": -1.08, "H2": 0.57, "H3": 0.57}, "work_function_eV": {"clean": 5.15, "with_it": 5.0}, "d_band_centre_of_the_bonded_atoms_when_clean_eV": -1.59, "largest_move_of_a_slab_atom_Å": 0.06, "wavenumbers_cm-1": "56 67 76 234 553 575 1552 3498 3570", "poses_and_their_eV_above_it_on_the_structures_mesh": [["O to 1 Rh", 0.0], ["O to 1 Rh", 0.07]], "structure_Å": "O1 0.00 0.00 1.79; H2 -0.24 0.93 1.57; H3 0.96 -0.05 1.57; Rh(s) -0.91 -1.12 0.05"}, "run_times": ["a search for a fragment's poses with the learned potential PET-MAD (75 atoms): 147 s on 16 vCPUs (AMD EPYC).", "relaxations with a learned potential, and not DFT (75 atoms): 17 s on one shared H100.", "rev-vdW-DF2 relaxation of a slab, 6 runs (72 to 75 atoms): 34 to 614 s each on 16 vCPUs (AMD EPYC, Intel Xeon).", "rev-vdW-DF2 single point on a slab, with a search for lower electronic states, 3 runs (72 to 75 atoms): 25 to 363 s each on 16 vCPUs (AMD EPYC).", "r²SCAN+rVV10 single point on a slab, with a search for lower electronic states, 2 runs (72 to 75 atoms): 122 to 388 s each on 16 vCPUs (AMD EPYC, Intel Xeon).", "optB88-vdW single point on a slab, with a search for lower electronic states, 2 runs (72 to 75 atoms): 38 to 104 s each on 16 vCPUs (AMD EPYC, Intel Xeon).", "RPBE single point on a slab, with a search for lower electronic states, 2 runs (72 to 75 atoms): 29 to 52 s each on 16 vCPUs (AMD EPYC, Intel Xeon).", "rev-vdW-DF2 force constants of an adsorbate by finite differences in the DFT code (75 atoms): 659 s on 16 vCPUs (Intel Xeon)."]}